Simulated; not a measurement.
{"formula": "CrV6Sb3O24", "space_group": "R3", "property": "relaxed structure and formation energy", "method": {"name": "r²SCAN+U (U = 1 eV on Cr and 1 eV on V)", "program": "dft", "known_error": "On oxides and halides with a U in our tests, it missed measured formation enthalpies by 0.03 eV per atom and volumes by 1% on average. Its competing phases and elements may have used one too. Put on one zero, their energies agreed within 0.13 meV per atom in nine of ten, but about one magnetic run in fifty ended in another state."}, "notes": ["The values with spin–orbit coupling rest on a further run, with no atom moved and the spins started along c. All the others leave it out.", "The hull is built from a list of measured and predicted phases of these elements, in the same method. Most of those were relaxed by a learned potential and then loosely by DFT, which in a few left the potential's cell as it was.", "The energies of the metals with a U, and of O₂, F₂ and Cl₂, each have a shift that is fitted to measured formation enthalpies.", "A label such as V1 counts that element's sites, in the structure's order.", "The formation energy is relative to Cr's fitted energy, V's fitted energy, rhombohedral Sb and O₂'s fitted energy.", "Our list of phases has no other structure of this formula, so none was compared.", "In our tests on oxides, the gap in r²SCAN with a U missed measured ones by 0.5 eV on average, and was about as often too wide as too narrow.", "r²SCAN+U can choose the wrong magnetic order, or give one to a crystal that really has none."], "caution": "Some of these results are doubtful; see the notes after them.", "structure": {"cell": {"a": 8.875, "c": 23.284}, "sites": [["Cr", "3a", 0, 0, -0.0045], ["V", "9b", 0.002, 0.2825, 0.1036], ["V", "9b", 0.0074, 0.7197, 0.6029], ["Sb", "3a", 0, 0, 0.2091], ["Sb", "3a", 0, 0, 0.4985], ["Sb", "3a", 0, 0, 0.7133], ["O", "9b", 0.071, 0.8628, 0.2558], ["O", "9b", -0.0154, 0.1692, 0.7629], ["O", "9b", 0.01, 0.1842, 0.0445], ["O", "9b", 0.0792, 0.8711, 0.5476], ["O", "9b", 0.1971, 0.4617, 0.8265], ["O", "9b", 0.1546, 0.6611, 0.6123], ["O", "9b", 0.2073, 0.4588, 0.1169], ["O", "9b", 0.1553, 0.6724, 0.3318]], "relaxed_in": "r²SCAN+U (U = 1 eV on Cr and 1 eV on V)", "before_relaxation": {"source": "a guess, made by putting other elements into another crystal's structure, and relaxing or resizing it with learned potentials", "space_group": "R3", "cell": {"a": 9.015, "c": 23.711}, "sites": [["Cr", "3a", 0, 0, 0], ["V", "9b", 0.0016, 0.2823, 0.1027], ["V", "9b", 0.0033, 0.7167, 0.6043], ["Sb", "3a", 0, 0, 0.2091], ["Sb", "3a", 0, 0, 0.4987], ["Sb", "3a", 0, 0, 0.7083], ["O", "9b", 0.0198, 0.8365, 0.2579], ["O", "9b", 0.0385, 0.1912, 0.7567], ["O", "9b", 0.0454, 0.1941, 0.0484], ["O", "9b", 0.0458, 0.8472, 0.5458], ["O", "9b", 0.175, 0.4712, 0.8292], ["O", "9b", 0.1772, 0.7052, 0.6205], ["O", "9b", 0.1782, 0.4814, 0.1153], ["O", "9b", 0.1887, 0.721, 0.327]]}}, "values": {"formation_energy_eV_per_atom": -2.108, "energy_above_hull_meV_per_atom": 0, "band_gap_eV": 2.27, "gap_is_direct": false, "least_direct_gap_eV": 2.37, "density_g_per_cm3": 3.47, "volume_Å3_per_atom": 15.57, "magnetic_order": "ferromagnetic", "kind_of_order_is_decided_in_this_method": false, "net_moment_μB_per_formula_unit": 3.0, "formation_energy_with_spin_orbit_eV_per_atom": -2.104, "band_gap_with_spin_orbit_eV": 2.26, "dimensions_of_bonding": 3, "is_polar": true, "nearest_neighbours_Å": {"V–O": 1.64, "Cr–O": 1.95, "Sb–O": 1.95}, "neighbours": {"Cr": "6 O (3 at 1.95 and 3 at 1.96 Å) [CrO₆ octahedron]", "V1 and V2": "4 O at 1.64 to 1.74 Å [VO₄ tetrahedron, angles 106 to 112°]", "Sb1, Sb2 and Sb3": "6 O at 1.95 to 1.98 Å [SbO₆ octahedron, angles 87 to 94°]", "O1, O2, O4, O5, O7 and O8": "1 V at 1.72 to 1.74 Å and 1 Sb at 1.95 to 1.98 Å (V–O–Sb 141 to 157°)", "O3 and O6": "1 V at 1.64 to 1.65 Å and 1 Cr at 1.95 to 1.96 Å (V–O–Cr 147 to 159°)"}, "shortest_distances_of_other_pairs_Å": {"Cr–V": 3.44, "V–Sb": 3.49}, "lowest_mixture_of_other_formulas": [{"formula": "VSbO5", "space_group": "C2/c", "share_of_atoms": 0.412, "formation_energy_eV_per_atom": -1.942, "structure_is_from": "Alexandria"}, {"formula": "V2O5", "space_group": "P4/n", "share_of_atoms": 0.412, "formation_energy_eV_per_atom": -2.296, "structure_is_from": "our own calculations"}, {"formula": "CrSbO4", "space_group": "I4_1md", "share_of_atoms": 0.176, "formation_energy_eV_per_atom": -1.996, "structure_is_by_analogy": true}], "energy_above_that_mixture_meV_per_atom": -11}, "notes_on_the_results": {"notes": ["DFT reaches this structure both by itself and after a learned potential has taken the relaxation's first steps. No distortion of lower symmetry was looked for, except any that an order of spins or orbitals brings, so the crystal may be unstable against one.", "Another state ties with parallel spins, which are shown by convention.", "The crystal's relaxation moved far from the starting structure.", "Through its 6 O, Cr shares corners with 6 V. Through its 4 O, each V shares corners with 1 Cr and 3 Sb. Through its 6 O, each Sb shares corners with 6 V.", "The V₂O₅ in the mixture lies 11 meV per atom below a measured form, which is in space group Pmmn (COD 2020756).", "The magnetic order is undecided, since the lowest states are too close to rank with confidence. The spins lie 8.9 Å or more apart and hardly couple, so they would be paramagnetic at all but the lowest temperatures.", "The gap depends on the order: in r²SCAN+U and on the same k-points, another state, with opposed spins and no net moment, has a gap that is 0.06 eV wider.", "Occupations of the d shells' natural orbitals, out of 1 for each spin, with U = 1 eV on Cr and 1 eV on V: Cr, majority 0.95 × 3, 0.29 × 2 and minority 0.23 × 2, 0.09 × 3; V1, majority 0.36, 0.34, 0.33, 0.31, 0.29 and minority 0.35, 0.33, 0.32, 0.29, 0.28; V2, majority 0.36, 0.35, 0.32, 0.30, 0.29 and minority 0.35, 0.33, 0.32, 0.29, 0.28.", "The band gap runs from the top of the valence bands at a point near k = (0, 0, 1.14) in the majority spin to the bottom of the conduction bands at the zone-boundary point k = (0, 0, 1.5) in the other. At their nearest, the two edges' k-points lie 0.10 Å⁻¹ apart. The least direct gap within one spin lies at a point near k = (0, 0, 0.99). Here k is in the reciprocal axes of the conventional cell."]}, "run_times": {"relaxation_and_ground_state": ["The learned potential PET-OMat, first guess at the structure, which DFT may not use (34 atoms): 15 s on 4 vCPUs (Intel Xeon).", "r²SCAN+U single point, 2 runs (34 atoms, 16 k-points, spin-polarised): 32 to 34 s each on 4 vCPUs (AMD EPYC).", "r²SCAN+U single point, 8 runs (spin-polarised): from 13 s (34 atoms, 25 k-points, light settings) to 5.8 min (68 atoms, 54 k-points) on 16 vCPUs (AMD EPYC), summing to 11 min.", "r²SCAN+U relaxation, 2 runs (34 atoms, 16 k-points, spin-polarised): 33 s (7 steps) and 35 s (8 steps) on 16 vCPUs (AMD EPYC).", "r²SCAN+U single point (34 atoms, 25 k-points, light settings): 37 s on 4 vCPUs (AMD EPYC).", "r²SCAN+U single point with band energies, 4 runs (34 atoms, spin-polarised): from 24 s (16 k-points, bands at 10 k-points) to 78 s (108 k-points, bands at 35 k-points) on 16 vCPUs (AMD EPYC), summing to 3.5 min.", "r²SCAN+U+SOC single point with band energies (34 atoms, 16 k-points, bands at 10 k-points): 3.5 min on 16 vCPUs (AMD EPYC).", "Together these used 5.1 vCPU-hours."]}}